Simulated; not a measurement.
{"formula": "Na3TiV2O6", "space_group": "C2/m", "property": "orbital make-up of the electronic states", "method": {"name": "r²SCAN+U (U = 1.4 eV on Ti and 1 eV on V), with Löwdin's projections of the states", "program": "our DFT code", "known_error": "In our tests on eleven compounds of Cr to Ni, VASP's U, which acts on other orbitals than our DFT code's, gave the d states 1 to 9 points more of the valence edge, in one made the lowest empty state another band's, and moved the d states' centre up by up to 0.4 eV and the anion's p down by up to 0.6 in the five where those were compared, while another choice of orbitals often changes a share by 10 to 60% of itself."}, "notes": ["Our DFT code projects the states on free atoms' orbitals, made orthogonal by Löwdin's method, and our own script averages over energy, so counts and shares are approximate.", "A shell's centre is the mean energy of the middle 80% of its filled states, over all its element's atoms, and its marks are the means around their 10% and 90% points. Its count includes its share of the bonds, so a formally empty shell has one too.", "What a shell has below the lowest energy that is counted, as in the 2s bands of N, O and F, is left out, so its count can be short.", "Energies are from the valence-band top, and states are counted down to −12 eV. A shell may have gaps between its marks, so its centre is a mean and needn't be a level. Weight in a distant band can pull a mark far out, and the centre too.", "The U lowers the filled states of the shell that it acts on and raises the empty ones, so these figures depend on its size.", "The shares of the highest filled and the lowest empty state are means over any states that are degenerate with them. Those within 0.3 eV can differ, since a flatter band nearby can outweigh that state.", "The rest of the states lies in shells that aren't named, such as most elements' outer s, or in no orbital, as between the atoms. Most metals' empty p shells aren't projected on, so their neighbours' counts and shares take in part of that weight.", "The remaining notes are on the crystal's structure and ground state.", "In our tests on oxides, the gap in r²SCAN with a U missed measured ones by 0.5 eV on average, and was about as often too wide as too narrow.", "r²SCAN+U can choose the wrong magnetic order, or give one to a crystal that really has none."], "caution": "The crystal's structure or ground state is in some doubt; see the notes after the results.", "structure": {"cell": {"a": 5.292, "b": 8.928, "c": 5.642, "beta": 108.29}, "sites": [["Na", "2a", 0, 0, 0], ["Na", "4g", 0, 0.3287, 0], ["Ti", "2d", 0, 0.5, 0.5], ["V", "4h", 0, 0.1612, 0.5], ["O", "4i", 0.2513, 0, 0.7081], ["O", "8j", 0.2234, 0.339, 0.7025]], "relaxed_in": "r²SCAN+U (U = 1.4 eV on Ti and 1 eV on V)", "starting_structure": "a calculated one from the Alexandria database"}, "values": {"filled_shells": {"Ti 3d": {"electrons_per_atom": 1.9, "centre_eV": -5.44, "lower_mark_eV": -6.4, "upper_mark_eV": -3.1}, "V 3d": {"electrons_per_atom": 3.3, "centre_eV": -1.98, "lower_mark_eV": -5.8, "upper_mark_eV": -0.2}, "O 2p": {"electrons_per_atom": 5.1, "centre_eV": -4.67, "lower_mark_eV": -6.1, "upper_mark_eV": -3.3}}, "shares_within_0.3_eV_of_the_valence_band_top_percent": {"V 3d": 80, "O 2p": 15, "Ti 3d": 3, "the rest": 2}, "shares_within_0.3_eV_of_the_conduction_band_bottom_percent": {"V 3d": 80, "O 2p": 12, "Ti 3d": 6, "the rest": 1}, "shares_of_the_highest_filled_state_percent": {"V 3d": 82, "O 2p": 16, "the rest": 2}, "shares_of_the_lowest_empty_state_percent": {"V 3d": 75, "O 2p": 14, "Ti 3d": 9, "the rest": 2}}, "ground_state": {"method": "r²SCAN+U", "program": "our DFT code", "energy_above_hull_meV_per_atom": 0, "magnetic_order": "antiferromagnetic"}, "notes_on_the_results": {"notes": ["The remaining notes are on the crystal's structure and ground state.", "The lowest calculated mixture of competing phases rests on the fitted energy of V, with which that metal's compounds are usually off by 0.1 eV for each of its atoms, and seldom by over 0.3. Alloys and other metal-rich compounds of V are left out in r²SCAN+U, and one of them might lower the mixture.", "The electrons with a U may settle in several states, and this is the lowest that a search found in this cell."]}, "run_times": {"this_property": ["Our DFT code, r²SCAN+U single point with density of states (24 atoms, 150 k-points, 704-point k-mesh for the density of states, spin-polarised): 69 s on 16 vCPUs (Intel Xeon)."]}}